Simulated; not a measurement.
{"formula": "Pd(NO3)2", "space_group": "P2_1/c", "property": "refractive index and optical absorption", "method": {"name": "r²SCAN+rVV10 by independent particles, moved to HSE06's gap, without excitons, local fields, phonons or spin–orbit coupling", "program": "dft", "known_error": "In our tests on 54 crystals with direct gaps over 1.2 eV, it missed the refractive index measured below the gap by 3% on average, while Abbe numbers were about a quarter too high, and absorption near the edge was often only half the measured."}, "notes": ["Local fields would lower the index and the absorption most for light polarised perpendicular to its layers. In our tests on four layered semiconductors, that index less the one within the layers was 0.2 to 0.6 too high, so a large birefringence may be half the real one, and a small one many times too small or of the wrong sign.", "If this gap lies between the filled and the empty d levels of Pd, excitations within that shell can absorb light far below it.", "The onsets share the error of HSE06's gap. We have no test on such crystals, and in our tests on nine compounds of Pd, Pt or Ir without moments, none an oxide, fluoride or chloride, HSE06 missed the measured gap by 0.3 eV on average, either way.", "Coordinates of k are in the reciprocal axes of the conventional cell.", "The remaining notes are on the crystal's structure and ground state.", "In our tests on compounds of Rh, Ir, Pd, Pt or Au with oxygen or a halogen, the gap in r²SCAN+rVV10 was typically 30 to 50% narrower than HSE06's, which may itself be too wide."], "values": {"refractive_index_at_long_wavelengths": 1.93, "electronic_permittivity": 3.71, "refractive_index_at_589_nm": 1.99, "refractive_index_at_589_nm_by_polarisation": {"along b": 1.92, "perpendicular to the bc plane": 1.98, "along c": 2.07}, "birefringence_at_long_wavelengths": 0.13, "birefringence_at_589_nm": 0.148, "abbe_number": 19, "onset_of_direct_absorption_at_1_per_μm_eV": 3.71, "onset_above_band_gap_eV": 0.17, "onset_of_direct_absorption_at_10_per_μm_eV": 3.81, "direct_absorption_at_589_nm_per_μm": 0, "efficiency_of_an_ideal_solar_cell_0.5_μm_thick_by_direct_absorption_percent": 0.7}, "structure": {"cell": {"a": 4.61, "b": 5.93, "c": 8.138, "beta": 108.52}, "sites": [["Pd", "2a", 0, 0, 0], ["N", "4e", 0.2938, 0.1848, 0.3279], ["O", "4e", 0.031, 0.1935, 0.2099], ["O", "4e", 0.3315, 0.1919, 0.9614], ["O", "4e", 0.5014, 0.0684, 0.3171]], "relaxed_in": "r²SCAN+rVV10", "starting_structure": "a calculated one from the Materials Project"}, "ground_state": {"method": "r²SCAN+rVV10", "program": "dft", "energy_above_hull_meV_per_atom": 0, "magnetic_order": "none"}, "notes_on_the_results": {"notes": ["Every transition is moved up by 1.70 eV, which makes the least direct gap 3.55 eV, as in HSE06. That is also its band gap, to within 0.02 eV.", "The transition across r²SCAN+rVV10's least direct gap, at the zone-boundary point k = (0.5, 0, 0), is forbidden or nearly so: its Kane energy 2|p|²/m is under 0.01 eV. The first transition at that point whose mean Kane energy is 1 eV or more lies 1.71 eV higher.", "Some polarisation reaches 1 per μm at 3.60 eV, and at 3.78 eV all of them do, a spread of 0.18 eV.", "Up to 11 eV, the mean ε₂, smoothed, has 5 peaks, of which the lowest in energy and the most prominent are 2.4 at 3.9 eV, 8.1 at 5.5 eV, 6.6 at 7.7 eV and 1.1 at 8.8 eV."]}, "run_times": {"this_property": ["HSE06 single point with band energies (18 atoms, 54 k-points, bands at 1 k-point): 40 s on 16 vCPUs (AMD EPYC).", "r²SCAN+rVV10 single point with independent-particle optics, 2 runs (18 atoms, 72 k-points): 22 s (1 k-point for the optics, 35 empty bands) and 7.1 min (59 empty bands) on 4 vCPUs (AMD EPYC).", "Together these used 41 vCPU-minutes."]}}